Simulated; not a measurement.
{"formula": "WN2", "space_group": "Fd-3m", "property": "surface energy and band edges", "of": {"face": "(1 1 1)", "termination": "half a plane of N, with W at 1.84 Å beneath it as cut"}, "method": {"name": "r²SCAN on a slab, with HSE06 for the band edges that are marked so", "program": "dft", "known_error": "In our tests on ten faces, ionisation energies were on average 0.4 eV off in HSE06 and 0.8 in r²SCAN, and up to 1.1 and 1.7 too low (MgO), and seven faces' affinities 0.3 and 0.4 eV off on average, and up to 0.9 and 1.2; the surface energy is untested."}, "notes": ["The band edges are the crystal's own, and leave out the face's states in the gap.", "The cut leaves half of one plane on each side, and a face that ends in a whole plane can have very different values.", "The cut breaks 3.2 W–N (1.84 Å) bonds per nm², for the two new faces together.", "The slab is bare and stoichiometric. A learned potential (PET-OMat) chose its cut and starting positions, from which r²SCAN relaxed it, with its middle held. A reconstruction may have been missed.", "The values leave out spin–orbit coupling."], "caution": "The crystal's structure or ground state is in some doubt; see the notes after the results.", "values": {"surface_energy_J_per_m2": 1.4, "ionisation_energy_eV": 6.15, "electron_affinity_eV": 5.19, "ionisation_energy_hse06_eV": 6.47, "electron_affinity_hse06_eV": 5.07, "gap_at_face_eV": 0.18, "filled_surface_states_above_valence_top_eV": 0.3, "empty_surface_states_below_conduction_bottom_eV": 0.48, "tensile_surface_stress_averaged_over_directions_N_per_m": -0.1, "outer_atoms_move_out_from_slab_middle_A": {"N": -0.29}}, "structure": {"origin_choice": 2, "cell": {"a": 8.504}, "sites": [["W", "8a", 0.125, 0.125, 0.125], ["N", "16c", 0, 0, 0]], "relaxed_in": "r²SCAN", "starting_structure": "a calculated one from the Materials Project", "slab": {"atoms": 60, "thickness_A": 24.5, "surface_cell": {"a": 6.01, "b": 10.41, "gamma": 90.0}}}, "ground_state": {"method": "r²SCAN", "program": "dft", "energy_above_hull_meV_per_atom": 166, "magnetic_order": "none"}, "notes_on_the_results": {"notes": ["The remaining notes are on the crystal's structure and ground state.", "The crystal's relaxation moved far from the starting structure.", "The crystal's relaxation began in space group I-42d with 6 atoms in the primitive cell, and ended within 0.03 Å of the higher symmetry of space group Fd-3m.", "Another structure of this formula, one from the Materials Project in space group P6_3/mmc, lies 59 meV per atom below the crystal.", "At its size, the gap in r²SCAN is typically 20 to 40% too narrow, by our tests, and can be under half the real one."]}, "run_times": {"this_property": ["The learned potential PET-OMat, first guess at the structure, which DFT may not use (6 atoms): 8 s on 4 vCPUs (AMD EPYC).", "The learned potential PET-OMat, screening and relaxations of candidate slabs, 3 runs (at most 128 atoms): from 2.1 min (1 face) to 5.8 min (7 faces) on 16 vCPUs (AMD EPYC), summing to 11 min.", "r²SCAN relaxation in a fixed cell, 7 runs (cell with vacuum): from 58 s (48 atoms, 9 k-points, 8 steps) to 3.2 min (84 atoms, 12 k-points, 7 steps) on 16 vCPUs (AMD EPYC), summing to 13 min.", "r²SCAN single point, 19 runs: from 13 s (36 atoms, 6 k-points, cell with vacuum) to 5.5 min (84 atoms, 30 k-points, cell with vacuum) on 16 vCPUs (AMD EPYC), summing to 26 min.", "r²SCAN single point, 5 runs: from 12 s (6 atoms, 175 k-points) to 42 s (6 atoms, 1,134 k-points) on 4 vCPUs (AMD EPYC), summing to 1.9 min.", "r²SCAN single point with band energies, 3 runs (cell with vacuum): from 86 s (60 atoms, 15 k-points, bands at 17 k-points) to 4.1 min (84 atoms, 27 k-points, bands at 11 k-points) on 16 vCPUs (AMD EPYC), summing to 7.6 min.", "r²SCAN single point with band energies (6 atoms, 5×5×5 k-mesh, bands at 1 k-point): 7 s on 4 vCPUs (AMD EPYC).", "HSE06 single point with band energies (6 atoms, 5×5×5 k-mesh, bands at 1 k-point): 19 s on 16 vCPUs (AMD EPYC).", "HSE06 single point (6 atoms, 5×5×5 k-mesh): 19 s on 16 vCPUs (AMD EPYC).", "HSE06 single point, 3 runs (cell with vacuum): from 89 s (48 atoms, 4 k-points) to 13 min (60 atoms, 8 k-points) on 16 vCPUs (AMD EPYC), summing to 16 min.", "Together these used 20 vCPU-hours.", "These runs were for 6 cuts of its faces together."]}}